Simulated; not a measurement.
{"formula": "Rb2In2As2O", "space_group": "C2/m", "property": "lattice thermal conductivity", "of": {"temperature_K": 300}, "method": {"name": "the phonons' Boltzmann equation with three-phonon, four-phonon and isotope scattering, and wave-like tunnelling between branches, on forces from r²SCAN+rVV10", "program": "The DFT code, phono3py 4.13 and FourPhonon 1.3, with our own scripts for the force constants", "known_error": "In our test of r²SCAN near 300 K on 7 crystals with such strongly damped phonons, it was typically a factor of 1.4 from the measured value, and mostly too low."}, "notes": ["The crystal is taken as perfectly ordered, and any mixing of its elements on one kind of site, as in a solid solution, would usually lower the conductivity, and greatly if their masses differ widely.", "The conductivity is a mean over directions, for the perfect lattice as it is at 0 K, whether or not that survives to this temperature.", "The force constants were fitted to the forces in 206 randomly displaced supercells, with Born charges found by perturbation theory with r²SCAN.", "The strongest bonds set the cubic forces' share, which says little of a loosely held atom.", "The carriers' medians are weighted by the heat that each mode carries, and that of the free path needn't be the product of the other two. These medians follow whichever modes still carry the heat, so more scattering can raise them.", "The carriers' speed along a direction is only its part that way, and the figures that name no direction are of the mean.", "Branches are counted from the lowest at each wavevector.", "The phonons' mesh has 1,530 wavevectors, and a listed mode's share of the heat is that of all its equivalent wavevectors together. The modes nearest Γ also stand for the longer waves that the mesh misses, so their shares, and those of the lowest frequencies, depend on the mesh.", "Tunnelling between branches is in the conductivity, and is left out of the shares of the heat and of the medians.", "Wavevectors q are in the reciprocal axes of the conventional cell.", "The remaining notes are on the crystal's structure and ground state.", "The gap of an oxide of Zn, Cd, In or tetravalent Sn in r²SCAN+rVV10 is often half the real one."], "caution": "Some of these results are doubtful; see the notes after them.", "values": {"conductivity_W_per_m_K": 2.0, "conductivity_by_axis_W_per_m_K": {"a": 2.5, "b": 2.5, "c": 1.2}, "principal_conductivities_W_per_m_K": [0.91, 2.5, 2.5], "isotopically_pure_conductivity_W_per_m_K": 2.0, "conductivity_in_100_nm_grains_W_per_m_K": 1.5, "conductivity_by_axis_within_one_100_nm_grain_W_per_m_K": {"a": 1.9, "b": 1.9, "c": 0.89}, "frequency_below_which_heat_is_carried_in_100_nm_grains_cm-1": {"50%": 43, "90%": 114}, "percent_of_heat_by_the_lowest_three_branches_in_100_nm_grains": 79, "lattice_thermal_diffusivity_mm2_per_s": 1.4, "isochoric_heat_capacity_MJ_per_m3_K": 1.45, "heat_carriers": {"median_free_path_nm": 25, "median_speed_km_per_s": 1.7, "median_lifetime_ps": 13, "percent_of_heat_capacity_that_carries_half_the_heat": 1.5}, "heat_carriers_along_the_best_direction": {"median_speed_km_per_s": 1.5, "median_lifetime_ps": 14, "percent_of_heat_capacity_that_carries_half_the_heat": 0.83}, "heat_carriers_along_the_worst_direction": {"median_speed_km_per_s": 1.1, "median_lifetime_ps": 15, "percent_of_heat_capacity_that_carries_half_the_heat": 0.48}, "frequency_below_which_heat_is_carried_cm-1": {"50%": 40, "90%": 103}, "percent_of_heat_by_frequency_cm-1": {"0 to 20": 15, "20 to 40": 36, "40 to 60": 32, "60 to 80": 4, "80 to 100": 3, "100 to 120": 3, "120 to 140": 1, "140 to 160": 0, "160 to 180": 1, "180 to 200": 2, "over 200": 3}, "percent_of_heat_by_branch": {"1": 26, "2": 27, "3": 31, "4": 1, "5": 0, "6": 1, "7 to 21": 14}, "modes_that_carry_the_most_heat": [{"branch": 3, "at": "q = (0, 1/17, 0)", "equivalent_wavevectors": 2, "frequency_cm-1": 17, "speed_km_per_s": 3.7, "lifetime_ps": 70, "percent_of_heat": 2.4}, {"branch": 3, "at": "q = (1/5, 0, −1/9)", "equivalent_wavevectors": 2, "frequency_cm-1": 22, "speed_km_per_s": 4.0, "lifetime_ps": 38, "percent_of_heat": 1.9}, {"branch": 3, "at": "q = (1/5, 0, 0)", "equivalent_wavevectors": 2, "frequency_cm-1": 23, "speed_km_per_s": 4.0, "lifetime_ps": 36, "percent_of_heat": 1.7}, {"branch": 3, "at": "q = (1/5, 1/17, −1/9)", "equivalent_wavevectors": 4, "frequency_cm-1": 26, "speed_km_per_s": 3.6, "lifetime_ps": 26, "percent_of_heat": 1.6}, {"branch": 1, "at": "q = (0, 0, 1/9)", "equivalent_wavevectors": 2, "frequency_cm-1": 9, "speed_km_per_s": 1.6, "lifetime_ps": 190, "percent_of_heat": 1.4}, {"branch": 3, "at": "q = (1/5, 1/17, 0)", "equivalent_wavevectors": 4, "frequency_cm-1": 28, "speed_km_per_s": 3.6, "lifetime_ps": 20, "percent_of_heat": 1.3}, {"branch": 1, "at": "q = (0, 1/17, 1/9)", "equivalent_wavevectors": 4, "frequency_cm-1": 12, "speed_km_per_s": 1.6, "lifetime_ps": 89, "percent_of_heat": 1.1}, {"branch": 2, "at": "q = (0, 1/17, 1/9)", "equivalent_wavevectors": 4, "frequency_cm-1": 13, "speed_km_per_s": 1.8, "lifetime_ps": 67, "percent_of_heat": 1.1}], "heat_capacity_weighted_anharmonic_linewidth_percent_of_frequency": 5.0, "cubic_forces_at_classical_thermal_displacements_percent_of_harmonic": 22, "four_phonon_percent_of_heat_carrying_phonons_scattering": 13, "tunnelling_percent_of_conductivity": 6}, "structure": {"cell": {"a": 12.992, "b": 4.281, "c": 7.939, "beta": 121.1}, "sites": [["Rb", "4i", 0.4474, 0, 0.6915], ["In", "4i", 0.178, 0, 0.0694], ["As", "4i", 0.1924, 0, 0.7365], ["O", "2a", 0, 0, 0]], "relaxed_in": "r²SCAN+rVV10", "starting_structure": "a calculated one from the Alexandria database"}, "ground_state": {"method": "r²SCAN+rVV10", "program": "dft", "energy_above_hull_meV_per_atom": 0, "magnetic_order": "none"}, "notes_on_the_results": {"notes": ["The direction of the lowest principal value lies 4° from the normal to a and b.", "The conductivity would be 28% higher without four-phonon scattering, and 1% lower in the relaxation-time approximation. The rise without four-phonon scattering is more than those collisions' share suggests, partly since it rests on modes with little other scattering, which are sampled coarsely.", "Our own correction for the longest sound waves, which phono3py's mesh samples poorly, gives 8% of the conductivity.", "The grains' walls are taken to scatter every phonon. The conductivity in grains includes 0.11 W/(m K) of tunnelling, which was calculated again with the walls' scattering added to the modes' widths. The values by axis within one grain include tunnelling.", "Tunnelling isn't calculated again for the mean values without four-phonon scattering and with one isotope of each element, but is held at 0.11 W/(m K).", "By the fitted force constants, the lowest optical mode at Γ is 64 cm⁻¹, moving the atoms mostly along b, with 97% of its kinetic energy on Rb; and the lowest mode of the waves that double the cell, at q = (0, 0, 1/2), is 28 cm⁻¹, moving the atoms mostly along a, with 47% of its kinetic energy on In, 28% on As and 23% on Rb. Under 40 cm⁻¹ the fit can be off by tens of cm⁻¹, and can hide a weak instability. A mode can be low because its atoms are heavy, so these shares needn't show which atom is held most loosely.", "At 300 K its phonons are strongly damped. Heat then also shifts their frequencies, which is left out, and can change the value by a third or more.", "A separate calculation of its harmonic spectrum, by frozen waves, found no imaginary mode at its own wavevectors."]}, "run_times": {"this_property": ["Drawing of randomly displaced supercells: 2 s on 4 vCPUs (AMD EPYC).", "r²SCAN+rVV10 single point, 146 runs: from 6 s (35 atoms, 6 k-points) to 33 s (21 atoms, 18 k-points) on 16 vCPUs, summing to 30 min.", "r²SCAN+rVV10 single point, 64 runs: from 16 s (21 atoms, 2×2×2 k-mesh) to 40 s (28 atoms, 2×2×2 k-mesh) on 4 vCPUs (Intel Xeon), summing to 28 min.", "r²SCAN DFPT permittivity and Born charges with their ground state (7 atoms, 135 k-points, 576-point k-mesh for the density and further k-points of its own for the field's response): 2.3 min on 16 vCPUs (AMD EPYC).", "phono3py and FourPhonon, phonon Boltzmann transport with three-phonon scattering and randomly sampled four-phonon processes, after a fit of force constants to given forces (7 atoms, 1,530 three-phonon q-points): 4.8 min on 16 vCPUs (AMD EPYC).", "Together these used 12 vCPU-hours."]}}